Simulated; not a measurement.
{"formula": "Pb2IrF8", "space_group": "C2/m", "property": "electric field gradients and quadrupole couplings", "method": {"name": "r²SCAN", "program": "dft", "known_error": "These runs use the DFT code's usual PAW data, as the ground state did."}, "notes": ["The gradients are for atoms at rest. Vzz is the tensor's principal value of largest size. A coupling is the size of eQVzz/h, for the isotope's tabulated quadrupole moment Q (Stone, IAEA, INDC(NDS)-0833, 2021). A site's number counts its element's sites in the structure's order.", "Spin–orbit coupling is left out, which can move the gradients at and beside Pb and Ir. In our tests it moved some heavy elements' by next to nothing, and Bi's in Bi₂Se₃ by over half.", "We haven't compared a gradient at Pb with measurement, so the known error doesn't cover it.", "The gradients are those of the magnetic state, whose order, uneven filling of the orbitals or slight distortion can give a site a gradient or an asymmetry that the structure's symmetry forbids. Where it makes a site's atoms differ, the largest is given. An NQR line leaves out the hyperfine field of that order, which would split it.", "The gradient at Ir depends on how its open d shell is filled, which spin–orbit coupling, left out here, can change. In our tests on four salts of Fe with nearly degenerate d orbitals, the splittings were mostly 1.6 to 3 times too large.", "The remaining notes are on the crystal's structure and ground state.", "The magnetic orders were compared without spin–orbit coupling, which is strong on Ir, and can change which is lowest.", "r²SCAN can choose the wrong magnetic order, or give one to a crystal that really has none."], "caution": "Some of these results are doubtful; see the notes after them.", "values": {"sites": {"Pb": {"Vzz_1e21_V_per_m2": 15.9, "asymmetry": 1.0}, "Ir": {"Vzz_1e21_V_per_m2": -38.3, "asymmetry": 0.62, "Vzz_axis": "along b", "isotope": "191Ir", "quadrupole_coupling_size_MHz": 755, "highest_NQR_line_MHz": 401}, "F1": {"Vzz_1e21_V_per_m2": 17.0, "asymmetry": 0.48}, "F2": {"Vzz_1e21_V_per_m2": -4.62, "asymmetry": 0.34}, "F3": {"Vzz_1e21_V_per_m2": 17.4, "asymmetry": 0.09}}}, "structure": {"cell": {"a": 10.451, "b": 7.632, "c": 4.764, "beta": 109.14}, "sites": [["Pb", "4i", 0.3436, 0, 0.6529], ["Ir", "2a", 0, 0, 0], ["F", "4i", 0.1176, 0, 0.766], ["F", "4i", 0.4183, 0, 0.1888], ["F", "8j", 0.12, 0.1788, 0.2489]], "relaxed_in": "r²SCAN", "starting_structure": "a guess, made by putting other elements into another crystal's structure, and relaxing or resizing it with learned potentials"}, "ground_state": {"method": "r²SCAN", "program": "dft", "energy_above_hull_meV_per_atom": 3, "magnetic_order": "ferromagnetic", "kind_of_order_is_decided_in_this_method": false}, "notes_on_the_results": {"notes": ["By Löwdin's projections in the DFT code, Ir's d orbitals hold 6.71 electrons, and dxy + dx²−y² − (dxz + dyz)/2 − dz² is −0.59, with z along the axis of Vzz. These counts move charge from anions to cations, so they compare only between sites with like neighbours, and to about 0.03 electron. A positive imbalance makes Vzz more positive, but uneven p orbitals, which aren't counted, often outweigh it.", "The gradient at Ir is less sure than the known error says.", "Where the asymmetry is near 1, Vzz's sign and axis say little.", "The remaining notes are on the crystal's structure and ground state.", "Learned potentials relaxed some other structures of this formula and put them higher, and DFT didn't calculate them, so one may still be lower.", "The magnetic order is undecided, since the lowest states are too close to rank with confidence.", "Without a U, the gap in r²SCAN of a compound with moments on an open d shell can be several times too narrow.", "We don't give the band gap with spin–orbit coupling, which is in doubt."]}, "run_times": {"this_property": ["r²SCAN single point with electric field gradients (11 atoms, 256 k-points, spin-polarised): 59 s on 4 vCPUs (Intel Xeon).", "r²SCAN single point (11 atoms, 256 k-points, spin-polarised): 34 s on 16 vCPUs (Intel Xeon).", "Together these used 13 vCPU-minutes."]}}